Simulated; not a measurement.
{"title": "On LaF₃(0001), Al(CH₃)₃ hands one CH₃ to one La atom, and leaves with one of the surface's halogen atoms", "sort": "barrier of a ligand exchange", "process": "A model of a step in thermal atomic layer etching. Materials and reagents are varied systematically, so this pair needn't be a known or workable etch.", "equation": "F* + Al(CH₃)₃ → CH₃* + AlF(CH₃)₂", "notation": "A star marks what is bound to the surface. Each gas is the one written molecule, though some would condense or form dimers, as those of Al and Ga do strongly.", "surface": "LaF₃(0001). The reacting atom is one of the top La atoms, chosen for its low coordination. It starts with 9 F as neighbours, of which no F is terminal. Only paths that hand the ligand to that atom were searched.", "series": [{"series": "On fluorides and fluorinated surfaces, Al(CH₃)₃ hands one CH₃ to a metal atom, and leaves with one of the surface's halogen atoms", "what_changes": "the surface", "here": "LaF₃(0001)"}, {"series": "On LaF₃(0001), a reagent hands one CH₃ to one La atom, and leaves with one of the surface's halogen atoms", "what_changes": "the reagent", "here": "Al(CH₃)₃"}, {"series": "On LaF₃(0001), M(CH₃)₃ hands one CH₃ to one La atom, and leaves with one of the surface's halogen atoms", "what_changes": "the central atom M", "here": "Al"}, {"series": "On LaF₃(0001), a compound of Al hands one CH₃ to one La atom, and leaves with one of the surface's halogen atoms", "what_changes": "the ligands that stay", "here": "Al(CH₃)₃"}, {"series": "On LaF₃(0001), Al(CH₃)₂L hands one L to one La atom, and leaves with one of the surface's halogen atoms", "what_changes": "the ligand L", "here": "CH₃"}, {"series": "On LaF₃(0001), Al(CH₃)₃ hands one CH₃ after another to one La atom", "what_changes": "the number that the atom has already", "here": 0}, {"series": "On LaF₃(0001), AlL₃ hands one L to one La atom, and leaves with one of the surface's halogen atoms", "what_changes": "the ligand L", "here": "CH₃"}], "method": {"slab": "The slab was cut from the crystal, at r²SCAN+rVV10's lattice, as a stoichiometric and nonpolar one whose ending the learned potential PET-MAD chose. Both its sides were relaxed in r²SCAN+rVV10 before its lowest atoms were held. For this record DFT relaxed all but the 24 held atoms of the slab's 108 (La₂₇F₈₁), in a periodic cell of 12.39 by 12.39 Å at 60° (1.33 nm²) that is 27.5 Å high.", "dft": "Plane-wave PAW DFT, with a cutoff of 570 eV (around which the plane waves fade out), the Γ point alone, Gaussian smearing of 0.02 eV and a dipole correction. Each gas is one molecule in a box, at the same cutoff. Structures were converged on r²SCAN+rVV10's own forces, to 0.03 eV/Å unless a doubt says otherwise, by our optimiser, in which a learned potential only chooses the next point. Each energy is then a single point with a search for lower electronic states, magnetic ones included. The values in HSE06-D3(BJ), rev-vdW-DF2, RPBE and ωB97M-V are such single points on r²SCAN+rVV10's structures, and not those methods' own minima or saddles. RPBE has no dispersion term, so can put a state that dispersion binds, as it does a large adsorbed molecule, far too high.", "search": "Paths were searched with the potential PET-MAD (PET-MAD-S 1.6, learned from r²SCAN without spin), with D3(BJ) added. From 48 choices of reacting atoms it relaxed 224 poses with the bonds half made, tried to climb from 42 of them to saddles, and drove the bonds from 20 other starts, and found 30 paths, repeats included. The choices were of these sorts: Al goes to a bridging F of the same La atom; Al goes to a bridging F that isn't bonded to that La atom. 3 of the lowest paths were then tried in DFT. The record gives one that runs downhill from the gas if there is one, and otherwise the lowest, preferring those without side reactions. Each saddle has a negative curvature in DFT, and was followed down on both sides. A lower path, or another reaction altogether, may exist. Any barrier between the gas and the path's start wasn't searched for in DFT. Where a path's products lie above its saddle, it was ranked mostly by their energy in the potential. The potential also searched for deeper bound states, from about 30 starts in which the ligand had already passed. In r²SCAN+rVV10, none had a rise to the products over 0.1 eV above the path's largest.", "zero_point_terms": "They are harmonic, from the vibrations of 17 atoms at and around the reacting bonds, with all the others held.", "warnings": "The optimiser's points go through the program's interface for dynamics, which can warn of a trajectory's energy whenever the search jumps to an unrelated structure. A real change of electronic state at a given structure shows against its single point, and is then listed as a doubt."}, "known_errors": ["This sort missed our check against the temperatures at which chlorosilanes begin to exchange Cl for F on fluoride powders, which tests only an order. Over 14 cases, the path's highest point over the free reagent in r²SCAN+rVV10 put 16 of 22 like pairs (73%) in the measured order, where the mark was 75% and chance gives 50%. No other reagent or sort of surface was tested. Si(CH₃)₄, which doesn't react, lay above SiCl₄ on 5 of the 5 fluorides that have both values, where the mark was 5 of 6. No single step's measured barrier was found.", "A search with twice the effort and another seed led DFT to a highest saddle or a product over 0.1 eV lower in 8 of 28 repeated cases (by up to 1.19 eV), and to another sort of outcome in 3. On bare oxides alone, it found a lower one in 4 of 7. A finer k-mesh changed 14 cases' energies by 0.003 eV on average (0.4% of their mean size), and by at most 0.01.", "Molecules and crystals passed our check of the changes between like cases, against measured or tabulated enthalpies, which include the vibrations that these energies lack. r²SCAN+rVV10's mean errors, with their shares of the enthalpies' mean size, were 0.17 eV (5%) for 19 sublimations of halides, 0.10 eV (9%) for 13 gaseous dimers and adducts, 0.31 eV (33%) for 9 gas reactions that each exchange two to four F for Cl (half of it from InF₃ alone) and 0.33 eV (35%) for 4 reactions that form gaseous acetylacetonates. In the first two groups its values mostly lie above the enthalpies. On r²SCAN+rVV10's structures the four shares were 4, 8, 50 and 52% in HSE06-D3(BJ); 11, 10, 39 and 46% in rev-vdW-DF2; 43, 42, 41 and 53% in RPBE; 4, 5, 35 and 24% in ωB97M-V.", "Energies are electronic ones, extrapolated to no smearing, with no zero-point, thermal or entropy terms and no spin–orbit coupling. They hold for this slab and coverage, and the slab's size wasn't varied for this case."], "reacting_bonds": {"site_and_mechanism": "Al goes to a bridging F that isn't bonded to that La atom", "bonds_to_form": ["C114–La27", "Al109–F97"], "bonds_to_break": ["Al109–C114"], "bonds_free_to_break_or_stay": ["F97–La5", "F97–La22"]}, "outcome": "One saddle was found on the path. The step's largest rise is from the path's start to the products apart.", "values": [{"quantity": "barrier", "definition": "The energy of the saddle less that of the path's start.", "eV": {"r²SCAN+rVV10": 1.63, "HSE06-D3(BJ)": 1.64, "rev-vdW-DF2": 1.54, "RPBE": 1.5, "ωB97M-V": 1.65}, "agreement": "The slab's 4 methods with dispersion span 0.11 eV, or 7% of r²SCAN+rVV10's value.", "zero_point_term_to_add_eV": {"r²SCAN+rVV10": -0.01}}, {"quantity": "saddle's energy from the gas", "definition": "The energy of the saddle less that of the reactants apart. It's negative where the saddle lies below the gas's level.", "eV": {"r²SCAN+rVV10": 0.07, "HSE06-D3(BJ)": 0.04, "rev-vdW-DF2": 0.31, "RPBE": 1.31, "ωB97M-V": 0.1}, "agreement": "The slab's 4 methods with dispersion agree on the sign, and span 0.27 eV. RPBE, without dispersion, has the same sign as r²SCAN+rVV10.", "zero_point_term_to_add_eV": {"r²SCAN+rVV10": 0.05}}, {"quantity": "reverse barrier", "definition": "The energy of the saddle less that of the path's end.", "eV": {"r²SCAN+rVV10": 0.42, "HSE06-D3(BJ)": 0.44, "rev-vdW-DF2": 0.38, "RPBE": 0.46, "ωB97M-V": 0.37}, "agreement": "The slab's 4 methods with dispersion span 0.07 eV, or 17% of r²SCAN+rVV10's value.", "zero_point_term_to_add_eV": {"r²SCAN+rVV10": 0.02}}, {"quantity": "largest rise", "definition": "Each method's own largest rise from one state to a later one, between the reactants and the products, among the states that it calculated. In r²SCAN+rVV10 it's from the path's start to the products apart.", "eV": {"r²SCAN+rVV10": 2.43, "HSE06-D3(BJ)": 2.44, "rev-vdW-DF2": 2.09, "RPBE": 1.5, "ωB97M-V": 2.41}, "agreement": "The slab's 4 methods with dispersion span 0.35 eV, or 14% of r²SCAN+rVV10's value.", "zero_point_term_to_add_eV": {"r²SCAN+rVV10": -0.07}}, {"quantity": "adsorption energy", "definition": "The energy of the path's start less that of the reactants apart. It's negative where the gas binds. That state is a chemically bound adduct, with Al109–F97 formed. Only places near the reacting sites were searched.", "eV": {"r²SCAN+rVV10": -1.56, "HSE06-D3(BJ)": -1.6, "rev-vdW-DF2": -1.24, "RPBE": -0.2, "ωB97M-V": -1.55}, "agreement": "The slab's 4 methods with dispersion agree on the sign, and span 0.36 eV, or 23% of r²SCAN+rVV10's value. RPBE, without dispersion, has the same sign as r²SCAN+rVV10.", "zero_point_term_to_add_eV": {"r²SCAN+rVV10": 0.07}}, {"quantity": "reaction energy", "definition": "The energy of the products apart less that of the reactants apart. It's negative where the step releases energy. The surface after was relaxed from this path's end, and may not be in its lowest form.", "eV": {"r²SCAN+rVV10": 0.87, "HSE06-D3(BJ)": 0.84, "rev-vdW-DF2": 0.86, "RPBE": 1.03, "ωB97M-V": 0.87}, "agreement": "The slab's 4 methods with dispersion agree on the sign, and span 0.03 eV, or 3% of r²SCAN+rVV10's value. RPBE, without dispersion, has the same sign as r²SCAN+rVV10.", "zero_point_term_to_add_eV": {"r²SCAN+rVV10": 0.0}}, {"quantity": "reaction energy before anything leaves", "definition": "The energy of the path's end less that of the reactants apart.", "eV": {"r²SCAN+rVV10": -0.35, "HSE06-D3(BJ)": -0.4, "rev-vdW-DF2": -0.08, "RPBE": 0.84, "ωB97M-V": -0.27}, "agreement": "The slab's 4 methods with dispersion agree on the sign, and span 0.32 eV, or 91% of r²SCAN+rVV10's value. RPBE, without dispersion, has the opposite sign to r²SCAN+rVV10.", "zero_point_term_to_add_eV": {"r²SCAN+rVV10": 0.03}}, {"quantity": "desorption energy of what leaves", "definition": "The energy of the products apart less that of the path's end. It includes the surface's relaxation afterwards, and no barrier to it was searched for.", "eV": {"r²SCAN+rVV10": 1.22, "HSE06-D3(BJ)": 1.24, "rev-vdW-DF2": 0.93, "RPBE": 0.19, "ωB97M-V": 1.14}, "agreement": "The slab's 4 methods with dispersion agree on the sign, and span 0.31 eV, or 25% of r²SCAN+rVV10's value. RPBE, without dispersion, has the same sign as r²SCAN+rVV10.", "zero_point_term_to_add_eV": {"r²SCAN+rVV10": -0.04}}], "rate_constants": {"about": "log₁₀ of rates in s⁻¹ over one saddle at one site, by harmonic transition-state theory. Each takes its method's energies, and r²SCAN+rVV10's quantum vibrations of the atoms that the zero-point terms cover, with those under 50 cm⁻¹ raised to that. The spread is that of the methods with dispersion. It isn't the whole error, since tunnelling, other paths, anharmonic motion and the other atoms' entropy are left out. None is given where a barrier is too low for the theory, or from a molecule that the method binds by under 3kT. They haven't been checked against measurements, and aren't rates of growth or etching.", "tables": [{"of": "From the gas over the saddle. It's for a free site and an ideal gas at 1 Torr, and holds while adsorbed molecules mostly desorb again. None is given where they would mostly fill the site. The products lie above this saddle, so the whole step can be far slower.", "rates": [{"celsius": 250, "log10_per_second": {"r²SCAN+rVV10": null, "HSE06-D3(BJ)": null, "rev-vdW-DF2": -4.6, "RPBE": -14.2, "ωB97M-V": null}}, {"celsius": 350, "log10_per_second": {"r²SCAN+rVV10": -2.1, "HSE06-D3(BJ)": -1.9, "rev-vdW-DF2": -4.0, "RPBE": -12.1, "ωB97M-V": -2.4}, "spread_in_decades": 2.1}]}, {"of": "From the path's start over the saddle. The molecule can desorb instead, so this doesn't rank gases by how readily they react. The products lie above this saddle, so the whole step can be far slower.", "rates": [{"celsius": 150, "log10_per_second": {"r²SCAN+rVV10": -7.2, "HSE06-D3(BJ)": -7.3, "rev-vdW-DF2": -6.2, "RPBE": -5.7, "ωB97M-V": -7.4}, "spread_in_decades": 1.2}, {"celsius": 250, "log10_per_second": {"r²SCAN+rVV10": -3.5, "HSE06-D3(BJ)": -3.6, "rev-vdW-DF2": -2.7, "RPBE": null, "ωB97M-V": -3.7}, "spread_in_decades": 1.0}, {"celsius": 350, "log10_per_second": {"r²SCAN+rVV10": -1.0, "HSE06-D3(BJ)": -1.1, "rev-vdW-DF2": -0.3, "RPBE": null, "ωB97M-V": -1.1}, "spread_in_decades": 0.8}]}, {"of": "Backwards from the path's end over the saddle. The molecule can desorb instead, so this doesn't rank gases by how readily they react.", "rates": [{"celsius": 150, "log10_per_second": {"r²SCAN+rVV10": 6.6, "HSE06-D3(BJ)": 6.3, "rev-vdW-DF2": 7.0, "RPBE": 6.0, "ωB97M-V": 7.1}, "spread_in_decades": 0.8}, {"celsius": 250, "log10_per_second": {"r²SCAN+rVV10": 7.6, "HSE06-D3(BJ)": 7.3, "rev-vdW-DF2": 7.9, "RPBE": 7.1, "ωB97M-V": 8.0}, "spread_in_decades": 0.7}, {"celsius": 350, "log10_per_second": {"r²SCAN+rVV10": 8.2, "HSE06-D3(BJ)": 8.0, "rev-vdW-DF2": 8.5, "RPBE": null, "ωB97M-V": 8.6}, "spread_in_decades": 0.6}]}]}, "notes": ["Once the gas had left, the ligand moved to another atom, from La27 to La22 and La5.", "The potential also found a route to the products apart with no saddle, whose top it puts at +0.6 eV, so the gas may be able to leave without crossing this one.", "The bond Al109–F97 is already made at the path's start, so the reagent is chemically bound there, and any barrier to that bond's forming is unknown."], "states": {"about": "All of these are r²SCAN+rVV10's, unless a key names another method. An atom's number is its place in the cell, and a bonded neighbour is any atom within about 1.3 times the sum of the covalent radii, which at a saddle can be a mere contact. Energies count from the surface before the step, with any arriving gas far away. An imaginary wavenumber is from DFT's curvature along a direction that the optimiser's model gave, so its size is a lower limit. Stiff vibrations are the harmonic ones above 1300 cm⁻¹, of the atoms around the reacting bonds alone. A slab's gap and edges are those of the whole thin slab at its k-points, surface states and underside included, so they aren't the material's own. Where a molecule has no bound empty level, its LUMO is a state of its box. The dipole is the whole cell's, and is positive where its positive end is on top.", "in_order": [{"state": "the surface before the step", "is": "a minimum", "lengths_Å": {"F97–La5": 2.42, "F97–La22": 2.37}, "bonded_neighbours_Å": {"La5": "9 F at 2.37 to 2.97", "La22": "9 F at 2.37 to 2.97", "La27": "9 F at 2.37 to 2.97", "F97": "La22 2.37, La5 2.42"}, "bader_charges_e": {"La5": 2.39, "La22": 2.39, "La27": 2.39, "F97": -0.79}, "gap_eV": {"r²SCAN+rVV10": 6.93, "HSE06-D3(BJ)": 9.03}, "band_edges_from_the_vacuum_eV": {"r²SCAN+rVV10": {"highest_filled": -8.97, "lowest_empty": -2.04}, "HSE06-D3(BJ)": {"highest_filled": -10.03, "lowest_empty": -1.0}}, "dipole_e_Å": 0.01}, {"state": "the arriving gas", "is": "a molecule of AlC₃H₉", "lengths_Å": {"Al109–C114": 1.95}, "bonded_neighbours_Å": {"Al109": "C110 1.95, C114 1.95, C118 1.95", "C114": "H116 1.09, H115 1.09, H117 1.10, Al109 1.95"}, "bader_charges_e": {"Al109": 2.35, "C114": -0.75}, "homo_lumo_gap_eV": {"r²SCAN+rVV10": 5.76, "HSE06-D3(BJ)": 6.42}}, {"state": "the path's start", "is": "a minimum", "energy_eV": -1.56, "lengths_Å": {"C114–La27": 3.15, "Al109–F97": 1.85, "Al109–C114": 1.98, "F97–La5": 2.56, "F97–La22": 2.49}, "bonded_neighbours_Å": {"La5": "9 F at 2.39 to 2.83, C118 3.20", "La22": "9 F at 2.39 to 2.95", "La27": "9 F at 2.40 to 3.01, C114 3.15", "F97": "Al109 1.85, La22 2.49, La5 2.56", "Al109": "F97 1.85, C110 1.96, C114 1.98, C118 1.99", "C114": "H115 1.10, H116 1.10, H117 1.10, Al109 1.98, La27 3.15"}, "bader_charges_e": {"La5": 2.39, "La22": 2.4, "La27": 2.39, "F97": -0.88, "Al109": 2.43, "C114": -0.74, "sum over the atoms from the gas": 0.07}, "gap_eV": {"r²SCAN+rVV10": 3.93, "HSE06-D3(BJ)": 5.67}, "dipole_e_Å": -0.23, "other_bonds_since_the_reactants": "La5–C118 formed"}, {"state": "the saddle", "is": "a saddle", "energy_eV": 0.07, "lengths_Å": {"C114–La27": 2.62, "Al109–F97": 1.77, "Al109–C114": 2.78, "F97–La5": 2.59, "F97–La22": 2.55}, "angles_deg": {"Al109–C114–La27": 113, "C114–Al109–F97": 69, "La5–F97–Al109": 100, "La22–F97–Al109": 137}, "imaginary_wavenumber_per_cm": 180, "bonded_neighbours_Å": {"La5": "9 F at 2.35 to 2.62", "La22": "9 F at 2.38 to 2.98", "La27": "8 F at 2.44 to 2.92, C114 2.62", "F97": "Al109 1.77, La22 2.55, La5 2.59", "Al109": "F97 1.77, F91 2.40, C110 1.93, C118 1.95", "C114": "H116 1.09, H117 1.10, H115 1.10, La27 2.62"}, "bader_charges_e": {"La5": 2.38, "La22": 2.4, "La27": 2.3, "F97": -0.89, "Al109": 2.42, "C114": -0.44}, "gap_eV": {"r²SCAN+rVV10": 2.87, "HSE06-D3(BJ)": 4.53}, "dipole_e_Å": -0.07, "other_bonds_since_the_reactants": "F91–Al109 formed"}, {"state": "the path's end", "is": "a minimum", "energy_eV": -0.35, "lengths_Å": {"C114–La27": 2.51, "Al109–F97": 1.79, "Al109–C114": 3.82, "F97–La5": 2.67, "F97–La22": 2.57}, "bonded_neighbours_Å": {"La5": "9 F at 2.35 to 2.70", "La22": "9 F at 2.39 to 2.90", "La27": "8 F at 2.44 to 2.91, C114 2.51", "F97": "Al109 1.79, La22 2.57, La5 2.67", "Al109": "F97 1.79, F91 1.81, C110 1.93, C118 1.96", "C114": "H115 1.10, H116 1.10, H117 1.10, La27 2.51"}, "bader_charges_e": {"La5": 2.38, "La22": 2.4, "La27": 2.26, "F97": -0.88, "Al109": 2.47, "C114": -0.45}, "gap_eV": {"r²SCAN+rVV10": 2.1, "HSE06-D3(BJ)": 3.9}, "dipole_e_Å": -0.29, "other_bonds_since_the_reactants": "F91–Al109 formed"}, {"state": "the surface after the step", "is": "a minimum", "lengths_Å": {"C114–La27": 3.64}, "stiff_vibrations_per_cm": [1436, 1464, 2919, 2981, 2990], "bonded_neighbours_Å": {"La5": "8 F at 2.39 to 2.92, C114 2.79", "La22": "8 F at 2.38 to 2.85, C114 2.73", "La27": "9 F at 2.37 to 2.94", "C114": "H115 1.10, H117 1.10, H116 1.10, La22 2.73, La5 2.79"}, "bader_charges_e": {"La5": 2.33, "La22": 2.34, "La27": 2.38, "C114": -0.52}, "gap_eV": {"r²SCAN+rVV10": 3.98, "HSE06-D3(BJ)": 5.55}, "band_edges_from_the_vacuum_eV": {"r²SCAN+rVV10": {"highest_filled": -6.02, "lowest_empty": -2.05}, "HSE06-D3(BJ)": {"highest_filled": -6.57, "lowest_empty": -1.03}}, "dipole_e_Å": 0.0, "other_bonds_since_the_reactants": "La5–C114 and La22–C114 formed"}, {"state": "the leaving gas", "is": "a molecule of AlC₂H₆F", "lengths_Å": {"Al109–F97": 1.66}, "bonded_neighbours_Å": {"F97": "Al109 1.66", "Al109": "F97 1.66, C110 1.94, C118 1.94"}, "bader_charges_e": {"F97": -0.89, "Al109": 2.41}, "homo_lumo_gap_eV": {"r²SCAN+rVV10": 6.15, "HSE06-D3(BJ)": 6.7}}]}, "structures": {"about": "Positions in Å of the reacting groups and the atoms that hold them, with the vacuum along +z. The minima and saddles are r²SCAN+rVV10's. The slab is periodic in its plane, so two bonded atoms may be printed a cell apart.", "the path's start": "La5 2.10 6.02 14.49; La22 6.20 6.08 14.44; La27 4.07 2.30 14.55; F91 2.57 8.04 15.67; F97 4.22 5.33 15.75; Al109 3.87 4.98 17.53; C110 5.30 6.01 18.40; H111 6.29 5.72 18.05; H112 5.20 7.09 18.23; H113 5.32 5.86 19.49; C114 4.09 3.01 17.61; H115 3.27 2.38 17.23; H116 4.12 2.76 18.68; H117 5.04 2.61 17.24; C118 1.99 5.61 17.66; H119 1.22 5.10 17.08; H120 1.68 5.41 18.70; H121 1.86 6.69 17.54", "the saddle": "La5 2.07 6.04 14.36; La22 6.25 6.10 14.39; La27 4.07 2.39 14.76; F91 2.89 7.77 15.92; F97 4.18 5.58 15.79; Al109 3.58 6.00 17.39; C110 4.90 6.80 18.55; H111 5.92 6.60 18.22; H112 4.78 7.88 18.59; H113 4.81 6.42 19.57; C114 4.17 3.29 17.22; H115 3.21 3.83 17.26; H116 4.17 2.61 18.07; H117 5.03 3.97 17.35; C118 1.66 5.79 17.66; H119 1.06 5.22 16.94; H120 1.52 5.25 18.60; H121 1.18 6.77 17.77", "the path's end": "La5 2.06 5.98 14.38; La22 6.20 6.08 14.44; La27 4.08 2.36 14.76; F91 2.86 7.96 16.04; F97 4.17 5.77 15.99; Al109 3.42 6.76 17.28; C110 4.63 7.47 18.60; H111 5.67 7.21 18.39; H112 4.59 8.57 18.64; H113 4.40 7.11 19.61; C114 4.39 3.07 17.14; H115 3.52 3.61 17.55; H116 4.49 2.14 17.73; H117 5.28 3.67 17.36; C118 1.71 5.88 17.68; H119 1.15 5.28 16.95; H120 1.88 5.19 18.51; H121 1.00 6.64 18.04"}, "run_times": ["search for a molecule's low forms with the learned potential OrbMol-v2, 2 runs (10 to 13 atoms): 18 s each on 8 vCPUs (AMD EPYC).", "search for the step's paths with the learned potential PET-MAD and D3(BJ) (121 atoms): 5,466 s on 16 vCPUs (AMD EPYC).", "r²SCAN+rVV10 relaxation, with the learned potential PET-MAD choosing the steps, 9 runs (108 to 121 atoms): 36 to 288 s each on 16 vCPUs (AMD EPYC, Intel Xeon).", "r²SCAN+rVV10 single point, with a search for lower electronic states, 12 runs (108 to 121 atoms): 63 to 1,017 s each on 16 vCPUs (AMD EPYC, Intel Xeon).", "r²SCAN+rVV10 relaxation of a molecule in the DFT code, with the learned potential PET-MAD choosing the steps, 3 runs (10 to 13 atoms): 18 to 46 s each on 8 vCPUs (AMD EPYC).", "r²SCAN+rVV10 single point of a molecule in the DFT code, with a search for lower electronic states, 5 runs (10 to 13 atoms): 26 to 54 s each on 8 vCPUs (AMD EPYC, Intel Xeon).", "r²SCAN+rVV10 search for saddles and their ends in the DFT code, with the learned potential PET-MAD choosing the steps (121 atoms): 1,103 s on 16 vCPUs (AMD EPYC).", "rev-vdW-DF2 single point of a molecule in the DFT code, with a search for lower electronic states, 4 runs (10 to 13 atoms): 19 to 104 s each on 8 vCPUs (AMD EPYC, Intel Xeon).", "RPBE single point of a molecule in the DFT code, with a search for lower electronic states, 4 runs (10 to 13 atoms): 11 to 52 s each on 8 vCPUs (AMD EPYC, Intel Xeon).", "HSE06-D3(BJ) single point of a molecule in the DFT code, with a search for lower electronic states, 4 runs (10 to 13 atoms): 29 to 120 s each on 8 vCPUs (AMD EPYC, Intel Xeon).", "ωB97M-V single point of a molecule in the DFT code, with a search for lower electronic states, 2 runs (10 to 13 atoms): 118 to 317 s each on 8 vCPUs (AMD EPYC, Intel Xeon).", "rev-vdW-DF2 single point, with a search for lower electronic states, 3 runs (108 to 111 atoms): 46 to 89 s each on 16 vCPUs (AMD EPYC).", "RPBE single point, with a search for lower electronic states, 3 runs (108 to 111 atoms): 44 to 66 s each on 16 vCPUs (AMD EPYC).", "HSE06-D3(BJ) single point, with a search for lower electronic states, 2 runs (108 to 111 atoms): 15 to 27 s each on one H200.", "ωB97M-V single point, with a search for lower electronic states, 3 runs (108 to 111 atoms): 28 to 39 s each on one H200.", "rev-vdW-DF2 single points on 4 structures in the DFT code, with a search for lower electronic states (121 atoms): 239 s on 16 vCPUs (AMD EPYC).", "RPBE single points on 4 structures in the DFT code, with a search for lower electronic states (121 atoms): 225 s on 16 vCPUs (AMD EPYC).", "HSE06-D3(BJ) single points on 4 structures in the DFT code, with a search for lower electronic states (121 atoms): 6,199 s on 16 vCPUs (Intel Xeon).", "ωB97M-V single points on 4 structures in the DFT code, with a search for lower electronic states (121 atoms): 5,496 s on 16 vCPUs (AMD EPYC).", "r²SCAN+rVV10 force constants by finite differences in the DFT code, 5 runs (108 to 121 atoms): 623 to 7,610 s each on 16 vCPUs (AMD EPYC, Intel Xeon).", "r²SCAN+rVV10 force constants by finite differences in the DFT code, 2 runs (10 to 13 atoms): 507 to 1,046 s each on 8 vCPUs (AMD EPYC, Intel Xeon).", "search for bound states with the learned potential PET-MAD and D3(BJ) (121 atoms): 293 s on 16 vCPUs (Intel Xeon).", "HSE06-D3(BJ) single point, with a search for lower electronic states (108 atoms): 15 s on one H100.", "search for low forms with the learned potential PET-MAD and D3(BJ) (111 atoms): 1,431 s on 16 vCPUs (AMD EPYC).", "r²SCAN+rVV10 relaxation of a molecule in the DFT code, with the learned potential OrbMol-v2 choosing the steps, 2 runs (10 to 13 atoms): 20 to 28 s each on 16 vCPUs (AMD EPYC).", "a run of the DFT code that needed more memory, 2 runs (10 to 13 atoms): 31 to 49 s each on 8 vCPUs (AMD EPYC).", "ωB97M-V single point of a molecule in the DFT code, with a search for lower electronic states, 2 runs (10 to 13 atoms): 19 s each on one H200."]}